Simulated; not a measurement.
{"formula": "YMoFe11", "space_group": "Imm2", "property": "plasma frequency and Fermi velocity", "method": {"name": "r²SCAN", "program": "The DFT code and BoltzTraP2 26.3.1", "known_error": "In our tests on 28 metals, its plasma frequencies missed the measured ones by 13% in the median and were mostly too high, most of all in the magnets Fe and FeSn, at 1.7 and 2.6 times the measured."}, "notes": ["BoltzTraP2 interpolated the bands from 1408 irreducible k-points. The sums over the Fermi surface are at 300 K, without spin–orbit coupling. The plasma frequency is Drude's, unscreened. All electrons are taken to have one mean free path λ, which isn't calculated. Correlations that make electrons heavier are left out.", "These are the figures of the magnetic order that is given, and can change much with that order.", "The remaining notes are on the crystal's structure and ground state.", "r²SCAN puts the magnetic metals Cr, Fe and Co too low in energy beside many of their compounds, so one that has been made can seem unstable, most of all where that element is among its competing phases.", "r²SCAN can give a metal moments that are too large, or that the real one lacks, and can choose the wrong order."], "structure": {"cell": {"a": 4.806, "b": 8.468, "c": 8.549}, "sites": [["Y", "2a", 0, 0, 0], ["Mo", "2a", 0, 0, 0.3712], ["Fe", "2a", 0, 0, 0.6486], ["Fe", "2b", 0, 0.5, 0.2748], ["Fe", "2b", 0, 0.5, 0.7366], ["Fe", "4d", 0, 0.2889, 0.5094], ["Fe", "4d", 0, 0.3559, 0.0093], ["Fe", "8e", 0.2485, 0.2485, 0.7562]], "relaxed_in": "r²SCAN", "starting_structure": "a calculated one from the Materials Project"}, "values": {"plasma_frequency_eV": 2.34, "rms_fermi_velocity_1e5_m_per_s": 2.08, "resistivity_times_mean_free_path_1e-16_ohm_m2": 20.5, "lowest_plasma_frequency_eV": 2.13, "highest_plasma_frequency_eV": 2.53, "resistivity_times_mean_free_path_along_best_axis_1e-16_ohm_m2": 18.5, "resistivity_times_mean_free_path_along_worst_axis_1e-16_ohm_m2": 23.0, "spin_polarisation_of_current_percent": 21}, "ground_state": {"method": "r²SCAN", "program": "dft", "energy_above_hull_meV_per_atom": 55, "magnetic_order": "ferrimagnetic"}, "notes_on_the_results": {"notes": ["The plasma frequency is 2.53 eV along c, 2.36 along a and 2.13 along b, with a root mean square of 2.34.", "The resistivity times λ is 18.5 × 10⁻¹⁶ Ω m² along c, 20.4 along a and 23.0 along b, with a harmonic mean of 20.5.", "The mean plasma frequency is 1.83 eV for the majority spin and 1.47 eV for the minority spin, which add in squares. In these sums the two spins have 0.37 and 0.28 states per eV and atom, with root-mean-square velocities of 2.15 and 1.98 × 10⁵ m/s. With one relaxation time, the current's spin polarisation is 21%, in favour of the majority spin."]}, "run_times": {"this_property": ["r²SCAN single point with band energies, 12 runs (13 atoms, 500 k-points, spin-polarised): from 42 s (bands at 89 k-points) to 95 s (bands at 320 k-points) on 16 vCPUs (AMD EPYC), summing to 14 min.", "BoltzTraP2, band interpolation and Boltzmann transport, 4 runs (13 atoms, 15 bands): from 5 s (200 irreducible k-points) to 14 s (1,408 irreducible k-points) on 4 vCPUs (AMD EPYC), summing to 31 s.", "Together these used 3.7 vCPU-hours."]}}